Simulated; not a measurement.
{"formula": "Mg2GeO4", "space_group": "Imma", "property": "point defect", "of": {"defect": "Al on Ge's site"}, "method": {"name": "r²SCAN supercell at one k-point, searched from several starting structures in PBEsol, relaxed in VASP, given its energies by single points in our DFT code, corrected for its size, and set against HSE06's band edges", "program": "VASP 6.6.1 for the supercells' structures, with our DFT code for their energies, our DFT code for the band edges and the permittivity, and pydefect 0.10.1 for the correction", "known_error": "Twenty-four acceptors' levels were 0.26 eV from measured ones on average, and mostly too deep, and localised holes were up to 0.8 eV too deep; formation energies were 0.5 eV off for Schottky and Frenkel pairs, nearly all in halides, and a like calculation of neutral oxygen vacancies was 0.8 eV off. All those tests but the oxygen vacancies' had VASP's energies for the supercells, and not our DFT code's. The cells weren't relaxed again in our DFT code, which would usually change the energies only slightly. A capture's relaxation and emission peak are more sensitive to that."}, "notes": ["Charges from +1 to −1 were calculated, in a supercell of 84 atoms whose images lie 10.2 Å apart. There, at one mean-value k-point, away from Γ, VASP relaxed eleven defect structures with PBEsol, and then, with r²SCAN, the best at each charge that the defect held. A relaxation stops, often at its first step in the second functional, once it is predicted to gain under 4 meV more in the first or 8 meV in the second, and that gain is counted. One that runs out of steps may have up to 50 meV left. The size correction (after Kumagai and Oba) uses a static permittivity of 7.1 to 12.8 by axis.", "The remaining notes are on the crystal's structure and ground state.", "The gap in r²SCAN is typically 20 to 30% too narrow, by our tests."], "caution": "Some of these results are doubtful; see the notes after them.", "structure": {"cell": {"a": 5.891, "b": 5.871, "c": 8.355}, "sites": [["Mg", "4c", 0.25, 0.25, 0.25], ["Mg", "4e", 0, 0.25, 0.6396], ["Ge", "4a", 0, 0, 0], ["O", "8h", 0, 0.0141, 0.2208], ["O", "8i", 0.2221, 0.25, 0.0007]], "relaxed_in": "r²SCAN", "starting_structure": "a guess, made by putting other elements into another crystal's structure, and relaxing or resizing it with learned potentials"}, "values": {"host_band_gap_eV": 4.93, "stable_charges": [0, -1], "further_charges_may_be_stable": true, "transition_levels": [{"charges": "0/-1", "above_valence_band_eV": 1.77, "below_conduction_band_eV": 3.15, "kind": "hole localised at the defect"}], "formation_energy_with_fermi_level_at_valence_band_top_eV": {"0": 1.53, "-1": 3.3}, "formation_energy_with_fermi_level_in_mid_gap_eV": 0.84, "growth_for_these_energies": {"favours_the_defect": "most", "chemical_potentials_from_elements_at_0_K_eV": {"Al": -6.69, "Ge": -3.46}, "in_equilibrium_with": ["the phases into which the crystal would decompose, in its place", "O₂ gas at 1000 K and 1 bar", "solid MgGeO₃ from the Materials Project", "solid Mg₁₄Ge₅O₂₄ from the Materials Project", "solid MgAl₂O₄ from the Materials Project"]}, "unpaired_electrons": {"0": 1, "-1": 0}, "capture_of_a_carrier": {"charge_before": 0, "captures": "electron", "zero_phonon_line_eV": 3.15, "relaxation_energy_eV": 1.28, "mean_phonon_energy_meV": 66, "huang_rhys_factor": 19.2, "classical_barrier_to_nonradiative_capture_eV": 0.69, "emission_peak_if_radiative_eV": 1.88, "emission_width_at_300_K_eV": 0.74}}, "ground_state": {"method": "r²SCAN", "program": "our DFT code", "energy_above_hull_meV_per_atom": 52, "magnetic_order": "none"}, "notes_on_the_results": {"notes": ["Aligned by the mean electrostatic potential, HSE06's valence-band top lies 0.87 eV below r²SCAN's, and its conduction-band bottom 0.27 eV above r²SCAN's, whose gap is 3.78 eV with the supercell's settings. Unless it is said below, a deep level stays put while those edges move, so its depth changes by that edge's shift.", "The formation energies and levels are from single points in our DFT code with r²SCAN, at the same k-point, on the structures that VASP relaxed: the perfect cell's and the defect's at charges of +1, 0 and −1, and also as the trapped hole distorts it. The elements' energies are our DFT code's too, as the chemical potentials are. The structures, the spins, the orbitals that decide which states count and the relaxation that follows a capture are VASP's. So are r²SCAN's own gap and band edges above, and the energy by which the perfect crystal traps a carrier, which therefore compares only roughly with the energies here.", "At the level (0/−1) the hole is localised on a single O (one with 1 Al and 3 Mg neighbours). Its energy is taken from the orbital that it empties, in the distorted cell with that orbital filled, since r²SCAN would spread it out, and moves with the valence-band top from r²SCAN to HSE06. It isn't known whether the defect can turn positive, since no starting structure put a second hole into the first one's distortion.", "At a charge of −1, it has 6 O at 1.86 to 2.00 Å, where Ge had 6 O at 1.85 to 1.97 Å. At a charge of 0 the defect has the localised hole. 76% of its orbital is on one O. The O's bond to Al, of 1.86 Å, lengthens by 0.10 Å, and its 3 bonds to Mg, of 1.91 to 2.00 Å, lengthen by between 0.08 and 0.16 Å.", "These energies put the crystal 34 meV per atom above its competing phases of other formulas, so it is taken as level with them, which narrows the chemical potentials' range or fixes them.", "At a charge of 0 the defect can capture an electron from the conduction-band bottom, which frees 3.15 eV. The atoms then move, by 1.6 amu^½ Å in mass-weighted distance, and give 1.28 eV to phonons, so the emission peaks at 1.88 eV. Of that relaxation, 0.40 eV is the correction for the cell's size, mostly for the ions' polarisation beyond it. The motion and its forces are only those within the cell. By the forces that set off that motion, the phonons' mean energy is 66 meV, and so the Huang–Rhys factor is 19. That makes the band 0.69 eV wide at half its height in the cold, and 0.74 eV at 300 K. The two states' parabolas cross 0.69 eV up, which is the classical barrier to capture without light. Any error in HSE06's gap passes into these energies. Stiff modes rule the phonons' mean energy, so the Huang–Rhys factor is a lower bound. In our tests in GaN, this method's emission peaks were 0.15 to 0.9 eV too low.", "At a charge of +1, r²SCAN's own state would be stable. It is left out, since this method can't put a further hole's energy on the same footing as the trapped first one's, so the defect may well turn positive.", "These further numbers aren't settled. A state at a charge of +1 isn't counted, since this method can't put a further, loosely held hole on the same footing as the trapped first one. If it is counted, then by r²SCAN's own states, at +1, 0 and −1, without the trapped one, (+1/0) lies 0.74 eV above the valence-band top.", "By this method a hole also traps itself in the perfect crystal, by 0.80 eV, so no more than the rest of its depth binds it to the defect.", "O₂ is taken as no richer than at 1000 K and 1 bar, and all else is at 0 K. With the Fermi level less than 1.62 eV below the conduction-band bottom its energy is below zero, so it would form until it had pushed the Fermi level back.", "Only the nearest neighbours are listed, so longer bonds may be left out. HSE06 often makes so wide a gap too narrow, by a few tenths of an eV or, in the widest, by over 2 eV, so levels may lie further from one edge or both than is given, and one just inside the true gap may be missed. The edges' error also passes into the formation energies of charged states, and of those with a shallow or localised carrier.", "The remaining notes are on the crystal's structure and ground state.", "The crystal lies 52 meV per atom above another structure of this formula, a measured one (COD 9010486) in space group Fd-3m."]}, "run_times": {"this_property": ["Our DFT code, r²SCAN single point (14 atoms, 72 k-points): 4 s on 4 vCPUs (AMD EPYC).", "Our DFT code, HSE06 single point with band energies (14 atoms, 48 k-points, bands at 2 k-points): 36 s on 16 vCPUs (AMD EPYC).", "Our DFT code, r²SCAN single point with band energies (14 atoms, 5×5×5 k-mesh, bands at 4 k-points): 5 s on 4 vCPUs (AMD EPYC).", "Our DFT code, r²SCAN DFPT Γ-point phonons, permittivity and Born charges with their ground state (14 atoms, 72 k-points, further k-points of its own for the field's response): 20 s on 16 vCPUs (AMD EPYC).", "pydefect, finite-size charge corrections, 18 runs: 2 to 3 s each on 4 vCPUs, summing to 37 s.", "Our DFT code, r²SCAN single point, 5 runs (84 atoms, 1 k-point): from 34 s (charged cell) to 1.7 min (spin-polarised) on 4 vCPUs (Intel Xeon), summing to 5.7 min.", "Our DFT code, r²SCAN single point with band energies (14 atoms, 5×5×5 k-mesh, bands at 16 k-points): 10 s on 4 vCPUs (Intel Xeon).", "Its runs, timed or not, include those on the perfect crystal, and any on an element, but not those behind its hull of competing phases."]}}